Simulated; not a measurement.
{"formula": "LaMgSn2", "space_group": "I-42m", "property": "optical response and colour of a metal", "method": {"name": "r²SCAN", "program": "dft", "known_error": "In our tests on 21 metals, its reflectance near 633 nm missed the measured one by 4 percentage points in the median, but by 19 to 28 in copper, TiN and AuAl₂, and in an earlier test by 38 in VN."}, "notes": ["The spectrum is that of independent particles, without local fields or spin–orbit coupling. The free electrons' damping isn't calculated, but taken as 0.1 eV. The transitions between bands are smeared by 0.1 eV, and their lifetimes, which would smooth peaks and dips, are left out.", "A reflectance is a flat surface's at normal incidence, and the colour is that of its mirror reflection in daylight. They and ε are means over polarisations. The film is free-standing and has that mean ε, and the sunlight is AM1.5G. The sphere is far smaller than the wavelength, and a value for a range is a mean over photon energy.", "r²SCAN misplaces the f levels of La, so the transitions from or to them are unreliable.", "The lowest plasmon is taken as the first energy at which ε₁ rises through zero with an ε₂ under 2, or under 5 if that zero is sharp. The strongest peak of energy loss can lie far higher. Over 8 eV ε₁ often grazes zero, so the plasmon can be many eV wide, and another zero could have counted. Its energy hasn't been tested against measurement."], "values": {"unscreened_plasma_energy_of_free_electrons_eV": 1.7, "least_unscreened_plasma_energy_over_polarisations_eV": 1.42, "polarisation_of_plasmon_and_onset": "across c", "lowest_plasmon_eV": 12.87, "interband_onset_eV": null, "reflectance_percent": {"450 nm": 58, "550 nm": 58, "633 nm": 60, "650 nm": 60}, "permittivity_at_633_nm": {"ε1": 1.1, "ε2": 31}, "interband_ε2": {"0.5 eV": 34, "0.75 eV": 38, "1 eV": 35, "1.25 eV": 32, "1.5 eV": 33, "2 eV": 30, "3 eV": 17, "5 eV": 6.7}, "colour_CIELAB": {"L*": 81, "a*": 0, "b*": 1, "C*": 1}, "sunlight_absorbed_by_an_opaque_piece_percent": 42, "daylight_through_a_10_nm_film_percent": 16, "width_of_hyperbolic_range_eV": 0.0, "absorption_of_a_small_sphere_in_water_um2_per_um3": {"400 to 700 nm": 12, "700 to 1350 nm": 3.3}, "mean_interband_ε2_from_800_to_2500_nm": 35}, "structure": {"cell": {"a": 8.374, "c": 12.535}, "sites": [["La", "4d", 0, 0.5, 0.25], ["La", "4e", 0, 0, 0.159], ["Mg", "8i", 0.1648, 0.1648, 0.3996], ["Sn", "8f", 0.3247, 0, 0], ["Sn", "8i", 0.1914, 0.1914, 0.6529]], "relaxed_in": "r²SCAN", "starting_structure": "a calculated one from the Open Quantum Materials Database"}, "ground_state": {"method": "r²SCAN", "program": "dft", "energy_above_hull_meV_per_atom": 11, "magnetic_order": "none"}, "notes_on_the_results": {"notes": ["The free electrons' plasma energy is 1.70 eV (1.8 across c and 1.4 along c). The plasmon is given for light polarised across c, where the crystal conducts best. That polarisation's ε₁ first rises through zero at 0.24 eV, but with an ε₂ of 44 that is too damped to count as a plasmon. The lowest zero that is sharp, or has little loss, is the plasmon at 12.87 eV.", "Up to 8 eV, the mean ε₂ of the transitions between bands has a local peak of 38 at 0.7 eV. For light polarised across c, the ε₂ of the transitions between bands is already over 1 at 0.3 eV, the lowest energy that is looked at, so no onset is given. A clear window, in which it stays under 1 just above the plasmon, is looked for only where the plasmon lies under 5 eV.", "At 633 nm, depending on the polarisation, it reflects 61% across c and 56% along c, a contrast of 5 points.", "The absorption of a small sphere of it in water has no strong, clear peak between 0.5 and 5 eV, but rises to 77 μm² per μm³ by 5 eV. The sphere's plasmon needs ε₁ near −3.5 and a small ε₂.", "From 1.97 eV to 2.40 eV, ε₁ is negative for one polarisation and positive for another. But to count as hyperbolic it has to be larger in size than ε₂ in both, and no such range is 0.05 eV wide. Within that stretch it comes nearest at 2.20 eV, where ε is −3.2 + 26i across c and 3.8 + 24i along c."]}, "run_times": {"this_property": ["r²SCAN single point with independent-particle optics (16 atoms, 144 k-points, 168 empty bands): 45 min on 16 vCPUs (AMD EPYC)."]}}